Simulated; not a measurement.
{"formula": "Li2CoSiO4", "space_group": "Pna2_1", "property": "surface energy and band edges", "of": {"face": "(1 0 0)", "termination": "LiCoO2, with SiO at 0.78 Å beneath it as cut"}, "method": {"name": "r²SCAN+U (U = 2.3 eV on Co) on a slab, with HSE06 for the band edges that are marked so", "program": "dft", "known_error": "Magnets with a gap are untested, and on ten faces of other crystals ionisation energies were on average 0.8 eV too low in r²SCAN and 0.4 eV off in HSE06, and up to 1.7 and 1.1 too low. No slab in those tests had a U."}, "notes": ["The slab was started in the crystal's magnetic order, and no other was tried at the face.", "The band edges are the crystal's own, and leave out the face's states in the gap.", "The moments are sizes, for each element's outermost atoms, however deep those lie. Each is within a sphere whose radius is about 0.4 of its atom's shortest bond, so a change in that bond at the face changes the value by that alone.", "The cut breaks 6.5 Co–O (1.98 Å) and 6.5 Li–O (1.98 Å) bonds per nm², for the two new faces together.", "The slab is bare and stoichiometric. A learned potential (PET-OMat) chose its cut and starting positions, from which r²SCAN+U relaxed it, with its middle held. A reconstruction may have been missed.", "The remaining notes are on the crystal's structure and ground state.", "In our tests on oxides, the gap in r²SCAN with a U missed measured ones by 0.5 eV on average, and was about as often too wide as too narrow.", "r²SCAN+U can choose the wrong magnetic order, or give one to a crystal that really has none."], "caution": "Some of these results are doubtful; see the notes after them.", "values": {"surface_energy_J_per_m2": 1.0, "ionisation_energy_eV": 5.65, "electron_affinity_eV": 1.61, "ionisation_energy_hse06_eV": 6.2, "electron_affinity_hse06_eV": 1.17, "gap_at_face_eV": 3.02, "empty_surface_states_below_conduction_bottom_eV": 1.03, "tensile_surface_stress_averaged_over_directions_N_per_m": -0.4, "outer_atoms_move_out_from_slab_middle_A": {"O": -0.04, "Li": -0.14, "Co": -0.26}, "moment_within_spheres_of_topmost_atoms_μB": {"Co": 2.42}, "their_moment_within_spheres_in_the_crystal_μB": {"Co": 2.5}}, "structure": {"cell": {"a": 10.677, "b": 6.233, "c": 4.934}, "sites": [["Li", "4a", 0.0784, 0.243, 0], ["Li", "4a", 0.1621, 1.0006, 0.4997], ["Co", "4a", 0.1648, 0.4937, 0.4971], ["Si", "4a", 0.0861, 0.7502, 0.9927], ["O", "4a", 0.0588, 0.2469, 0.601], ["O", "4a", 0.0889, 0.7503, 0.6612], ["O", "4a", 0.1584, 0.5318, 0.0952], ["O", "4a", 0.1576, 0.9656, 0.1036]], "relaxed_in": "r²SCAN+U (U = 2.3 eV on Co)", "starting_structure": "a calculated one from the Materials Project", "slab": {"atoms": 128, "thickness_A": 21.4, "surface_cell": {"a": 6.23, "b": 9.87, "gamma": 90.0}}}, "ground_state": {"method": "r²SCAN+U", "program": "dft", "energy_above_hull_meV_per_atom": 0, "magnetic_order": "antiferromagnetic"}, "notes_on_the_results": {"notes": ["In HSE06 the crystal and the slab may have their open shells in different states, so its band edges are less sure.", "In the slab's middle, the orbitals that have a U started from the crystal's own filling. Near its faces they went on from a thinner slab's, which had started from that too. The free atoms were slightly shaken. Some or all of the outer Co ions ended in another filling than the crystal's. The outer ions' other fillings weren't searched, and one may lie lower."]}, "run_times": {"this_property": ["The learned potential PET-OMat, first guess at the structure, which DFT may not use (64 atoms): 11 s on 4 vCPUs (Intel Xeon).", "The learned potential PET-OMat, screening and relaxations of candidate slabs, 7 runs: from 10 s (at most 96 atoms) to 12 min (at most 200 atoms, 10 faces) on 16 vCPUs, summing to 25 min.", "r²SCAN+U relaxation in a fixed cell, 8 runs (spin-polarised): from 1.9 min (64 atoms, 30 k-points, 5 steps) to 20 min (320 atoms, 2 k-points, cell with vacuum, 6 steps) on 16 vCPUs (Intel Xeon), summing to 66 min.", "r²SCAN+U single point, 14 runs (spin-polarised): from 21 s (64 atoms, 4 k-points, cell with vacuum) to 18 min (192 atoms, 8 k-points, cell with vacuum) on 16 vCPUs (Intel Xeon), summing to 65 min.", "r²SCAN+U single point (192 atoms, 54 k-points, spin-polarised, cell with vacuum): 68 min on 32 vCPUs (Intel Xeon).", "r²SCAN+U single point with band energies (320 atoms, 6 k-points, bands at 14 k-points, spin-polarised, cell with vacuum): 35 min on 32 vCPUs (Intel Xeon).", "r²SCAN+U single point with band energies, 3 runs (spin-polarised): from 26 s (64 atoms, 18 k-points, bands at 1 k-point) to 11 min (128 atoms, 12 k-points, bands at 17 k-points, cell with vacuum) on 16 vCPUs (Intel Xeon), summing to 12 min.", "HSE06 single point with band energies (64 atoms, 12 k-points, bands at 3 k-points, spin-polarised): 81 s on 32 vCPUs (AMD EPYC).", "HSE06 single point, with its SCF unconverged, 2 runs (192 atoms, 2 k-points, spin-polarised, cell with vacuum): 80 min to 2.1 h each on 32 vCPUs (Intel Xeon).", "HSE06 single point (64 atoms, 4 k-points, spin-polarised, cell with vacuum): 5.3 h on 16 vCPUs (Intel Xeon).", "Together these used 295 vCPU-hours.", "These runs were for 4 cuts of its faces together."]}}